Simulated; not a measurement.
{"material": "amorphous Mg₀.₆Ba₀.₄O₁ on Si", "family": "amorphous insulators on silicon, germanium and other cubic channels", "design": {"channel": "Si", "host": "Mg", "guest": "Ba", "share": 0.4, "nitrogen": 0}, "what": "one periodic stack of amorphous Mg₀.₆Ba₀.₄O₁ and Si(001), with two interfaces", "formula": "Ba24Mg36O76Si88", "method": "A stack is periodic, with two abrupt interfaces on Si(001), and has no native oxide, interlayer, hydrogen or fixed charge. The insulator has just enough extra anions to take the electrons of the faces' cut bonds. The insulator was melted and quenched between the faces by the learned potential PET-MAD, with every mass set to 25 u, under restraints that keep the channel whole, its back bonds free of anions, the anions apart and the film unpolarised. Then r²SCAN relaxed it for up to about eight steps at one k-point, with the channel's inner planes held, and lined up the two sides by the potentials at their atoms. The insulator's edges are medians over 6 cells of the glass alone, which PET-MAD quenched and r²SCAN relaxed. They are from PBE0 with 1/ε∞ of exact exchange, in one snapshot of PET-MAD's zero-point and 300 K vibrations. The channel's edges are HSE06's at r²SCAN's lattice, with the valence edge raised as spin–orbit coupling raises r²SCAN's. The code is our DFT code, but for the channel's lattice and spin–orbit shift and the glass's ε∞, which are VASP's.", "check_against_measurements": {"summary": "This method failed its check, against internal photoemission from one group on 12 channels and photoemission from seven groups on silicon. Between channels, a change in the insulator's conduction edge over the channel's valence edge was 0.68 eV off (root mean square), where 0.5 was allowed and predicting no change gives 0.70. A change of insulator was 0.69 eV off for electrons, against 0.64, and 0.87 for holes, against 0.92. Without silica, both were about twice as far off as predicting no change. Against internal photoemission, the conduction edges of insulators other than silica lay 0.5 eV too low on silicon, on average, and 0.5 eV too high on germanium. Barriers for holes were 0.7 eV too high on average, and Al₂O₃'s and HfO₂'s on silicon 0.9 to 2.3 eV too high. Nine of the alloy channels weren't compared, SiGe among them. The channel's gap, which the barrier for electrons subtracts, is unchecked, as are the density, the permittivity and the bonds.", "properties": {}}, "caveats": ["The potential feels no long-range field, and it sets where the ions near the interface end up, and so the interface's dipole. Melting eight pairs again in r²SCAN moved their mean barriers by up to 0.7 eV, and the standard errors leave that out.", "A stack has a gap if r²SCAN gives it over 0.3 eV at its one k-point. The others are averaged in, and the mean is unsound if they are the majority.", "By our own rule, a cell is partly crystallised if its cations' strongest Bragg peak is over half a perfect crystal's. Glassy ones have 0.15 to 0.4 of it, and some lie between.", "The hybrid's gaps of these glasses can miss those of real films by about 2 eV either way. Silica's is 9.9 eV against a measured 8.9 (Afanas'ev and Stesmans, 2000)."], "against_photoemission": "This very pair wasn't compared. In the check's MgO on Si, the insulator's conduction edge over the channel's valence edge is 0.80 eV below one group's measured value, and the barrier for holes is 0.31 eV above what follows from that group's gap of the insulator. This design may miss by another amount.", "this_stack": {"electron_barrier_ev": 1.001, "hole_barrier_ev": 2.781, "r2scan_gap_at_one_k_point_ev": 0.536}, "mean_of_all_stacks": {"electron_barrier_ev": 1.052, "hole_barrier_ev": 2.729, "percent_with_a_gap": 90.0}, "partly_crystallised": false, "strongest_bragg_peak_of_the_cations": 0.146, "mean_atom_of_the_channel_faces": {"bonds_to_insulator_anions": 2.062, "bonds_to_insulator_cations": 0.125, "bonds_along_the_face": 0.0, "share_with_under_four_bonds": 0.0}, "largest_force_left_ev_angstrom": 0.137, "quench_ps": 13.8, "structure_from_learned_potential": {"lattice_angstrom": [[10.88, 0.0, 0.0], [0.0, 10.88, 0.0], [0.0, 0.0, 36.492]], "sites_fractional": [["Si", 0.0302, 0.0265, 0.3677], ["Si", 0.2326, 0.2374, 0.3732], ["Si", 0.0191, 0.5304, 0.3712], ["Si", 0.2333, 0.7311, 0.3716], ["Si", 0.5273, 0.0032, 0.3725], ["Si", 0.7409, 0.213, 0.3715], ["Si", 0.5547, 0.5084, 0.3946], ["Si", 0.734, 0.7352, 0.3763], ["Si", 0.1276, 0.3812, 0.3362], ["Si", 0.3797, 0.1234, 0.3383], ["Si", 0.1313, 0.875, 0.3346], ["Si", 0.3835, 0.6176, 0.3378], ["Si", 0.6238, 0.3777, 0.342], ["Si", 0.8813, 0.1232, 0.3315], ["Si", 0.6326, 0.8704, 0.3346], ["Si", 0.8715, 0.6295, 0.3357], ["Si", 0.0032, 0.2573, 0.2976], ["Si", 0.2557, 0.002, 0.2985], ["Si", 0.9986, 0.7534, 0.2982], ["Si", 0.2548, 0.5045, 0.2988], ["Si", 0.501, 0.2542, 0.3007], ["Si", 0.7522, 0.9978, 0.2969], ["Si", 0.4973, 0.7476, 0.2989], ["Si", 0.7475, 0.4975, 0.3], ["Si", 0.125, 0.125, 0.2609], ["Si", 0.375, 0.375, 0.2609], ["Si", 0.125, 0.625, 0.2609], ["Si", 0.375, 0.875, 0.2609], ["Si", 0.625, 0.125, 0.2609], ["Si", 0.875, 0.375, 0.2609], ["Si", 0.625, 0.625, 0.2609], ["Si", 0.875, 0.875, 0.2609], ["Si", 0.0, 0.0, 0.2236], ["Si", 0.25, 0.25, 0.2236], ["Si", 0.0, 0.5, 0.2236], ["Si", 0.25, 0.75, 0.2236], ["Si", 0.5, 0.0, 0.2236], ["Si", 0.75, 0.25, 0.2236], ["Si", 0.5, 0.5, 0.2236], ["Si", 0.75, 0.75, 0.2236], ["Si", 0.125, 0.375, 0.1863], ["Si", 0.375, 0.125, 0.1863], ["Si", 0.125, 0.875, 0.1863], ["Si", 0.375, 0.625, 0.1863], ["Si", 0.625, 0.375, 0.1863], ["Si", 0.875, 0.125, 0.1863], ["Si", 0.625, 0.875, 0.1863], ["Si", 0.875, 0.625, 0.1863], ["Si", 0.0, 0.25, 0.1491], ["Si", 0.25, 0.0, 0.1491], ["Si", 0.0, 0.75, 0.1491], ["Si", 0.25, 0.5, 0.1491], ["Si", 0.5, 0.25, 0.1491], ["Si", 0.75, 0.0, 0.1491], ["Si", 0.5, 0.75, 0.1491], ["Si", 0.75, 0.5, 0.1491], ["Si", 0.125, 0.125, 0.1118], ["Si", 0.375, 0.375, 0.1118], ["Si", 0.125, 0.625, 0.1118], ["Si", 0.375, 0.875, 0.1118], ["Si", 0.625, 0.125, 0.1118], ["Si", 0.875, 0.375, 0.1118], ["Si", 0.625, 0.625, 0.1118], ["Si", 0.875, 0.875, 0.1118], ["Si", 0.0028, 0.9965, 0.0747], ["Si", 0.2484, 0.2513, 0.0749], ["Si", 0.9968, 0.5036, 0.0749], ["Si", 0.2502, 0.7493, 0.073], ["Si", 0.4991, 0.0003, 0.0741], ["Si", 0.747, 0.2519, 0.0738], ["Si", 0.5025, 0.4967, 0.075], ["Si", 0.745, 0.7559, 0.076], ["Si", 0.115, 0.373, 0.0383], ["Si", 0.3821, 0.1334, 0.0378], ["Si", 0.128, 0.8761, 0.0346], ["Si", 0.3747, 0.6154, 0.0377], ["Si", 0.6279, 0.3805, 0.035], ["Si", 0.8676, 0.1162, 0.0394], ["Si", 0.6148, 0.8678, 0.0366], ["Si", 0.8756, 0.6386, 0.0402], ["Si", 0.0091, 0.2229, 0.0037], ["Si", 0.2402, 0.0285, 0.0021], ["Si", 0.9731, 0.7762, 0.9993], ["Si", 0.2571, 0.4761, 0.0021], ["Si", 0.4787, 0.2782, 0.998], ["Si", 0.7553, 0.9772, 0.0017], ["Si", 0.5179, 0.7157, 0.9997], ["Si", 0.746, 0.5297, 0.0023], ["O", 0.4633, 0.3423, 0.5862], ["O", 0.43, 0.5435, 0.4174], ["O", 0.3126, 0.2347, 0.6734], ["O", 0.2775, 0.0143, 0.9589], ["Mg", 0.2309, 0.4869, 0.5138], ["O", 0.001, 0.7579, 0.4597], ["Ba", 0.1215, 0.1343, 0.7614], ["O", 0.1869, 0.9872, 0.8129], ["O", 0.9822, 0.4702, 0.9023], ["O", 0.4441, 0.7617, 0.9639], ["O", 0.6393, 0.0807, 0.8198], ["Mg", 0.1284, 0.1025, 0.9378], ["O", 0.4578, 0.7784, 0.4692], ["Mg", 0.169, 0.7045, 0.4505], ["Mg", 0.3463, 0.0787, 0.697], ["O", 0.7456, 0.4977, 0.5487], ["O", 0.8779, 0.2215, 0.8229], ["Mg", 0.8175, 0.8763, 0.7286], ["Mg", 0.9003, 0.8898, 0.4424], ["Mg", 0.6616, 0.4506, 0.6963], ["O", 0.039, 0.2489, 0.4638], ["Mg", 0.219, 0.2138, 0.4632], ["O", 0.6303, 0.6198, 0.9865], ["O", 0.5588, 0.5685, 0.8157], ["O", 0.6112, 0.6527, 0.3904], ["O", 0.2215, 0.7034, 0.7687], ["O", 0.733, 0.6286, 0.8855], ["O", 0.5555, 0.6127, 0.6044], ["O", 0.8319, 0.4863, 0.9688], ["Mg", 0.7867, 0.6731, 0.6876], ["Ba", 0.051, 0.3888, 0.8323], ["O", 0.8885, 0.7119, 0.7348], ["Ba", 0.8468, 0.2277, 0.5133], ["O", 0.4575, 0.1477, 0.7374], ["Mg", 0.3886, 0.7537, 0.519], ["Ba", 0.8699, 0.4884, 0.7531], ["O", 0.245, 0.9721, 0.7307], ["Ba", 0.3304, 0.3337, 0.9098], ["Mg", 0.6366, 0.9155, 0.7981], ["O", 0.2558, 0.7896, 0.9115], ["Ba", 0.4893, 0.3575, 0.803], ["Ba", 0.5742, 0.4792, 0.5034], ["O", 0.3617, 0.4491, 0.7375], ["O", 0.7946, 0.768, 0.4163], ["Ba", 0.1806, 0.4139, 0.6862], ["O", 0.9609, 0.2358, 0.9616], ["Mg", 0.034, 0.4282, 0.4718], ["O", 0.126, 0.1343, 0.3831], ["Ba", 0.4943, 0.6504, 0.7544], ["O", 0.0867, 0.4066, 0.7582], ["Mg", 0.7226, 0.1958, 0.8533], ["O", 0.6154, 0.2173, 0.5029], ["Ba", 0.4492, 0.6963, 0.6567], ["O", 0.0048, 0.9844, 0.9254], ["Mg", 0.714, 0.6318, 0.8317], ["O", 0.6323, 0.1113, 0.3836], ["Mg", 0.9525, 0.2977, 0.9109], ["Mg", 0.9381, 0.1366, 0.4357], ["O", 0.6401, 0.3712, 0.7445], ["O", 0.2205, 0.8074, 0.4958], ["O", 0.5111, 0.9826, 0.9046], ["Mg", 0.2733, 0.8777, 0.7778], ["O", 0.1757, 0.5346, 0.4621], ["Ba", 0.621, 0.936, 0.4835], ["O", 0.8012, 0.1813, 0.902], ["Ba", 0.7561, 0.1661, 0.7645], ["O", 0.1245, 0.6318, 0.3854], ["Mg", 0.3037, 0.4459, 0.4395], ["Ba", 0.5068, 0.2101, 0.4404], ["Mg", 0.8068, 0.4045, 0.4289], ["O", 0.7964, 0.8505, 0.6746], ["O", 0.8517, 0.0303, 0.4728], ["Mg", 0.047, 0.7863, 0.5106], ["Mg", 0.3841, 0.8986, 0.9324], ["O", 0.1136, 0.2156, 0.896], ["Ba", 0.7041, 0.7492, 0.5709], ["O", 0.5618, 0.3345, 0.6687], ["O", 0.2786, 0.4614, 0.822], ["O", 0.2796, 0.2897, 0.4128], ["O", 0.5565, 0.2532, 0.8765], ["Ba", 0.6531, 0.0269, 0.6723], ["O", 0.9665, 0.99, 0.4057], ["Ba", 0.7312, 0.8471, 0.896], ["Mg", 0.9017, 0.5492, 0.5278], ["Mg", 0.4123, 0.336, 0.6384], ["O", 0.3657, 0.581, 0.5375], ["O", 0.9539, 0.982, 0.7448], ["O", 0.8872, 0.5643, 0.823], ["Mg", 0.3239, 0.907, 0.4591], ["O", 0.7404, 0.8081, 0.8243], ["Mg", 0.87, 0.087, 0.9418], ["Ba", 0.6932, 0.4308, 0.6113], ["O", 0.4896, 0.9369, 0.4107], ["Ba", 0.9764, 0.7743, 0.8034], ["O", 0.1947, 0.5312, 0.9649], ["O", 0.5232, 0.241, 0.9577], ["Ba", 0.0067, 0.0422, 0.8553], ["O", 0.0547, 0.4527, 0.525], ["O", 0.2768, 0.7844, 0.4125], ["O", 0.3289, 0.3467, 0.4865], ["Ba", 0.4223, 0.052, 0.8447], ["O", 0.5268, 0.8611, 0.5402], ["O", 0.9469, 0.4958, 0.4091], ["Mg", 0.4694, 0.3113, 0.7163], ["O", 0.3241, 0.5007, 0.6371], ["O", 0.4536, 0.8839, 0.7883], ["O", 0.8108, 0.2399, 0.4107], ["Ba", 0.634, 0.4607, 0.9172], ["Ba", 0.4239, 0.1763, 0.5392], ["O", 0.334, 0.0787, 0.4719], ["O", 0.8262, 0.4975, 0.6787], ["O", 0.9773, 0.774, 0.875], ["Ba", 0.0847, 0.8236, 0.7084], ["Mg", 0.003, 0.5374, 0.9516], ["O", 0.1285, 0.1317, 0.9944], ["Mg", 0.4073, 0.5188, 0.5869], ["O", 0.3607, 0.3729, 0.9884], ["O", 0.8643, 0.8775, 0.9904], ["O", 0.0129, 0.7168, 0.9604], ["Mg", 0.6017, 0.1334, 0.9216], ["O", 0.8559, 0.4888, 0.4743], ["Mg", 0.2304, 0.5106, 0.771], ["O", 0.6343, 0.4369, 0.426], ["O", 0.6145, 0.6258, 0.6976], ["O", 0.9101, 0.7267, 0.5371], ["Mg", 0.4875, 0.9731, 0.7415], ["Mg", 0.4591, 0.7376, 0.4183], ["Mg", 0.8916, 0.6346, 0.4428], ["Mg", 0.9085, 0.6077, 0.8758], ["O", 0.461, 0.9396, 0.6865], ["O", 0.7145, 0.0346, 0.9624], ["Mg", 0.3162, 0.6491, 0.9391], ["Ba", 0.362, 0.6575, 0.8492], ["O", 0.4067, 0.5397, 0.9078], ["Mg", 0.0768, 0.8174, 0.917], ["O", 0.6674, 0.9512, 0.7453]]}, "structure_after_r2scan": {"lattice_angstrom": [[10.88, 0.0, 0.0], [0.0, 10.88, 0.0], [0.0, 0.0, 36.492]], "sites_fractional": [["Si", 0.0331, 0.0211, 0.3676], ["Si", 0.2371, 0.2315, 0.3717], ["Si", 0.0232, 0.5248, 0.3698], ["Si", 0.2374, 0.7248, 0.3706], ["Si", 0.5304, 0.9968, 0.3712], ["Si", 0.7453, 0.2058, 0.3714], ["Si", 0.5667, 0.5001, 0.3946], ["Si", 0.7403, 0.7284, 0.3754], ["Si", 0.1316, 0.3769, 0.3355], ["Si", 0.3834, 0.1192, 0.3374], ["Si", 0.1345, 0.871, 0.3348], ["Si", 0.3869, 0.6109, 0.3371], ["Si", 0.63, 0.3731, 0.343], ["Si", 0.8842, 0.118, 0.3312], ["Si", 0.6358, 0.8639, 0.334], ["Si", 0.876, 0.6251, 0.3347], ["Si", 0.0031, 0.2555, 0.2974], ["Si", 0.2553, 0.0011, 0.2981], ["Si", 0.9999, 0.7532, 0.2978], ["Si", 0.2541, 0.5049, 0.2981], ["Si", 0.5029, 0.2541, 0.3008], ["Si", 0.7515, 0.9963, 0.2967], ["Si", 0.4957, 0.7451, 0.2985], ["Si", 0.7474, 0.4958, 0.2998], ["Si", 0.125, 0.125, 0.2609], ["Si", 0.375, 0.375, 0.2609], ["Si", 0.125, 0.625, 0.2609], ["Si", 0.375, 0.875, 0.2609], ["Si", 0.625, 0.125, 0.2609], ["Si", 0.875, 0.375, 0.2609], ["Si", 0.625, 0.625, 0.2609], ["Si", 0.875, 0.875, 0.2609], ["Si", 0.0, 0.0, 0.2236], ["Si", 0.25, 0.25, 0.2236], ["Si", 0.0, 0.5, 0.2236], ["Si", 0.25, 0.75, 0.2236], ["Si", 0.5, 0.0, 0.2236], ["Si", 0.75, 0.25, 0.2236], ["Si", 0.5, 0.5, 0.2236], ["Si", 0.75, 0.75, 0.2236], ["Si", 0.125, 0.375, 0.1863], ["Si", 0.375, 0.125, 0.1863], ["Si", 0.125, 0.875, 0.1863], ["Si", 0.375, 0.625, 0.1863], ["Si", 0.625, 0.375, 0.1863], ["Si", 0.875, 0.125, 0.1863], ["Si", 0.625, 0.875, 0.1863], ["Si", 0.875, 0.625, 0.1863], ["Si", 0.0, 0.25, 0.1491], ["Si", 0.25, 0.0, 0.1491], ["Si", 0.0, 0.75, 0.1491], ["Si", 0.25, 0.5, 0.1491], ["Si", 0.5, 0.25, 0.1491], ["Si", 0.75, 0.0, 0.1491], ["Si", 0.5, 0.75, 0.1491], ["Si", 0.75, 0.5, 0.1491], ["Si", 0.125, 0.125, 0.1118], ["Si", 0.375, 0.375, 0.1118], ["Si", 0.125, 0.625, 0.1118], ["Si", 0.375, 0.875, 0.1118], ["Si", 0.625, 0.125, 0.1118], ["Si", 0.875, 0.375, 0.1118], ["Si", 0.625, 0.625, 0.1118], ["Si", 0.875, 0.875, 0.1118], ["Si", 0.002, 0.997, 0.0742], ["Si", 0.2489, 0.2504, 0.0745], ["Si", 0.9973, 0.503, 0.0748], ["Si", 0.2498, 0.7494, 0.0727], ["Si", 0.4993, 0.0, 0.0739], ["Si", 0.7473, 0.2513, 0.0734], ["Si", 0.5017, 0.4971, 0.0745], ["Si", 0.7461, 0.7548, 0.0756], ["Si", 0.1149, 0.3727, 0.0377], ["Si", 0.3824, 0.1323, 0.0368], ["Si", 0.127, 0.8756, 0.0338], ["Si", 0.3728, 0.6157, 0.0369], ["Si", 0.628, 0.38, 0.0345], ["Si", 0.8668, 0.1159, 0.038], ["Si", 0.6144, 0.8669, 0.0363], ["Si", 0.8769, 0.6371, 0.0396], ["Si", 0.0098, 0.2229, 0.0026], ["Si", 0.2397, 0.0282, 0.0012], ["Si", 0.9728, 0.7747, 0.9982], ["Si", 0.2571, 0.4747, 0.0011], ["Si", 0.4789, 0.2779, 0.9974], ["Si", 0.7553, 0.9738, 0.0008], ["Si", 0.5171, 0.7149, 0.999], ["Si", 0.7454, 0.53, 0.0017], ["O", 0.4756, 0.3362, 0.5855], ["O", 0.4387, 0.5323, 0.4161], ["O", 0.2973, 0.237, 0.6681], ["O", 0.2777, 0.0115, 0.9579], ["Mg", 0.2461, 0.4778, 0.5125], ["O", 0.0061, 0.7442, 0.4607], ["Ba", 0.1268, 0.1383, 0.7568], ["O", 0.1831, 0.9883, 0.809], ["O", 0.98, 0.4712, 0.9007], ["O", 0.4451, 0.7594, 0.9624], ["O", 0.635, 0.0867, 0.8161], ["Mg", 0.1281, 0.1012, 0.9367], ["O", 0.4669, 0.7726, 0.4681], ["Mg", 0.1749, 0.6942, 0.4501], ["Mg", 0.3351, 0.084, 0.693], ["O", 0.7795, 0.4248, 0.5479], ["O", 0.8781, 0.2186, 0.8225], ["Mg", 0.8082, 0.886, 0.7214], ["Mg", 0.9086, 0.8774, 0.4421], ["Mg", 0.6524, 0.449, 0.6953], ["O", 0.0454, 0.2374, 0.4637], ["Mg", 0.2246, 0.2025, 0.4617], ["O", 0.6302, 0.6202, 0.9856], ["O", 0.5536, 0.5742, 0.8145], ["O", 0.6178, 0.646, 0.3893], ["O", 0.212, 0.7027, 0.7663], ["O", 0.7315, 0.6328, 0.8835], ["O", 0.5797, 0.6053, 0.6002], ["O", 0.8281, 0.4876, 0.9671], ["Mg", 0.7746, 0.674, 0.6845], ["Ba", 0.0466, 0.3896, 0.8305], ["O", 0.8769, 0.7202, 0.7299], ["Ba", 0.8506, 0.2281, 0.5162], ["O", 0.4253, 0.1529, 0.7374], ["Mg", 0.4034, 0.7429, 0.5178], ["Ba", 0.8662, 0.4943, 0.7503], ["O", 0.2406, 0.9652, 0.7259], ["Ba", 0.332, 0.3305, 0.9102], ["Mg", 0.6333, 0.9215, 0.7939], ["O", 0.2559, 0.7883, 0.9095], ["Ba", 0.4893, 0.3605, 0.8044], ["Ba", 0.5921, 0.462, 0.5053], ["O", 0.3555, 0.4529, 0.7343], ["O", 0.8023, 0.7582, 0.4155], ["Ba", 0.1859, 0.4266, 0.6827], ["O", 0.9621, 0.2374, 0.9603], ["Mg", 0.0454, 0.4158, 0.4726], ["O", 0.1302, 0.1292, 0.3814], ["Ba", 0.4844, 0.6513, 0.7529], ["O", 0.0798, 0.4062, 0.7553], ["Mg", 0.7208, 0.1934, 0.8521], ["O", 0.617, 0.2094, 0.5008], ["Ba", 0.4621, 0.7079, 0.6512], ["O", 0.0038, 0.984, 0.9242], ["Mg", 0.71, 0.6384, 0.8298], ["O", 0.6357, 0.1045, 0.3826], ["Mg", 0.9526, 0.297, 0.9093], ["Mg", 0.9377, 0.1248, 0.4378], ["O", 0.6344, 0.371, 0.744], ["O", 0.228, 0.7928, 0.4961], ["O", 0.5116, 0.9817, 0.9021], ["Mg", 0.2689, 0.8768, 0.7742], ["O", 0.184, 0.5242, 0.4611], ["Ba", 0.6252, 0.9387, 0.4826], ["O", 0.8, 0.1778, 0.9008], ["Ba", 0.7641, 0.17, 0.7627], ["O", 0.1267, 0.6275, 0.3842], ["Mg", 0.3116, 0.4364, 0.4381], ["Ba", 0.511, 0.2058, 0.4388], ["Mg", 0.817, 0.3934, 0.4291], ["O", 0.7738, 0.8492, 0.6671], ["O", 0.8545, 0.0127, 0.4734], ["Mg", 0.0537, 0.7654, 0.5114], ["Mg", 0.3855, 0.8973, 0.9311], ["O", 0.115, 0.2146, 0.8946], ["Ba", 0.7229, 0.762, 0.5758], ["O", 0.5612, 0.3197, 0.6692], ["O", 0.2741, 0.46, 0.8191], ["O", 0.2844, 0.2801, 0.4119], ["O", 0.5563, 0.2546, 0.8752], ["Ba", 0.645, 0.0482, 0.6669], ["O", 0.9743, 0.9831, 0.4063], ["Ba", 0.735, 0.8525, 0.8941], ["Mg", 0.9171, 0.5256, 0.5301], ["Mg", 0.4155, 0.3332, 0.6371], ["O", 0.3828, 0.5702, 0.5354], ["O", 0.9483, 0.9922, 0.7357], ["O", 0.884, 0.5689, 0.8204], ["Mg", 0.3304, 0.8967, 0.4585], ["O", 0.7379, 0.8145, 0.8208], ["Mg", 0.8695, 0.0873, 0.9416], ["Ba", 0.7046, 0.4167, 0.6121], ["O", 0.4924, 0.9305, 0.4094], ["Ba", 0.9698, 0.7793, 0.8], ["O", 0.195, 0.5276, 0.9633], ["O", 0.5233, 0.2414, 0.9567], ["Ba", 0.0095, 0.0421, 0.8542], ["O", 0.0743, 0.4398, 0.5254], ["O", 0.2816, 0.775, 0.4119], ["O", 0.3387, 0.3361, 0.4851], ["Ba", 0.4209, 0.0519, 0.8419], ["O", 0.543, 0.8497, 0.5409], ["O", 0.9495, 0.4887, 0.4073], ["Mg", 0.4651, 0.3122, 0.7176], ["O", 0.3416, 0.5061, 0.6345], ["O", 0.4506, 0.8862, 0.784], ["O", 0.8135, 0.2282, 0.4113], ["Ba", 0.6335, 0.4639, 0.9164], ["Ba", 0.4214, 0.1757, 0.5369], ["O", 0.3408, 0.0688, 0.4715], ["O", 0.816, 0.4971, 0.6763], ["O", 0.9781, 0.776, 0.8725], ["Ba", 0.0793, 0.8241, 0.7046], ["Mg", 0.001, 0.5354, 0.9508], ["O", 0.1297, 0.1326, 0.9927], ["Mg", 0.4257, 0.5138, 0.585], ["O", 0.3613, 0.3725, 0.9871], ["O", 0.863, 0.8741, 0.9885], ["O", 0.0132, 0.7154, 0.959], ["Mg", 0.6017, 0.1327, 0.9208], ["O", 0.8687, 0.4778, 0.4747], ["Mg", 0.224, 0.5101, 0.7684], ["O", 0.6463, 0.434, 0.4275], ["O", 0.6045, 0.6242, 0.6961], ["O", 0.9185, 0.7036, 0.54], ["Mg", 0.4802, 0.9826, 0.7377], ["Mg", 0.4654, 0.7296, 0.4172], ["Mg", 0.8973, 0.6225, 0.4423], ["Mg", 0.9072, 0.6102, 0.874], ["O", 0.459, 0.9562, 0.6814], ["O", 0.7131, 0.0312, 0.9614], ["Mg", 0.3156, 0.6479, 0.9381], ["Ba", 0.353, 0.6571, 0.848], ["O", 0.4047, 0.5385, 0.9058], ["Mg", 0.076, 0.8168, 0.9157], ["O", 0.6622, 0.9656, 0.7406]]}, "definitions": "The barrier for holes is the channel's valence edge less the insulator's, and that for electrons is the insulator's conduction edge less the channel's. By our own rule, the glass's valence edge passes over one filled level for every 20 anions, which in oxides usually puts it 0.2 to 0.7 eV under the highest, and with nitrogen can put it further. Its conduction edge passes over up to as many empty levels that are spread over fewer than ten atoms.", "run_times": ["r²SCAN and HSE06 on the channel's crystal in our DFT code (8 atoms): 26 s on 16 vCPUs (Intel Xeon).", "melt, quench and vibrations of the glass with PET-MAD, 6 runs (110 atoms): 2,483 to 2,905 s each on 4 vCPUs (AMD EPYC).", "r²SCAN relaxation of the glass in our DFT code, 6 runs (110 atoms): 106 to 374 s each on 16 vCPUs (AMD EPYC, Intel Xeon).", "levels of the glass in our DFT code, once with HSE06 and twice with dielectric-dependent PBE0, 6 runs (110 atoms): 576 to 788 s each on 16 vCPUs (AMD EPYC, Intel Xeon).", "melt and quench of the insulator on the channel with PET-MAD, 10 runs (224 atoms): 533 to 1,401 s each on 16 vCPUs (AMD EPYC, Intel Xeon).", "r²SCAN relaxation of the stack in our DFT code, 10 runs (224 atoms): 156 to 349 s each on 16 vCPUs (AMD EPYC, Intel Xeon)."]}